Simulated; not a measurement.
{"formula": "Sr2BiScO6", "space_group": "R-3", "property": "effective masses", "method": {"name": "r²SCAN without spin–orbit coupling or phonons, as the bare bands' conductivity masses, averaged over each edge's carriers at 300 K", "program": "The DFT code and BoltzTraP2 26.3.1", "known_error": "In our tests against HSE06 with spin–orbit coupling, r²SCAN's mean masses were 8% off for the electrons of 12 semiconductors and 13% off for the holes of nine, which were mostly too light."}, "notes": ["A carrier's mass is the harmonic mean over directions.", "The distance to the next band is the least at one k-point, among the states within 0.1 eV of the edge.", "Spin–orbit coupling on its heavy atoms can change the masses markedly.", "Coordinates of k are in the reciprocal axes of the conventional cell.", "The remaining notes are on the crystal's structure and ground state.", "The gap in r²SCAN is typically 20 to 30% too narrow, by our tests."], "structure": {"cell": {"a": 5.833, "c": 14.091}, "sites": [["Sr", "6c", 0, 0, 0.2496], ["Bi", "3a", 0, 0, 0], ["Sc", "3b", 0, 0, 0.5], ["O", "18f", -0.0012, 0.4322, 0.2496]], "relaxed_in": "r²SCAN", "starting_structure": "a calculated one from the Alexandria database"}, "values": {"electron_mass_mₑ": 0.66, "electron_masses_by_direction_mₑ": {"in the ab plane": 0.64, "along c": 0.7}, "electron_density_of_states_mass_mₑ": 1.3, "effective_density_of_conduction_states_at_300_K_per_cm3": 3.9e+19, "conduction_bottom_at": "zone-boundary point k = (0, 0.5, 1)", "distance_to_the_next_conduction_band_eV": 3.23, "hole_mass_mₑ": 2.6, "hole_masses_by_direction_mₑ": {"in the ab plane": 2.6, "along c": 2.8}, "hole_density_of_states_mass_mₑ": 10, "effective_density_of_valence_states_at_300_K_per_cm3": 8.1e+20, "valence_top_at": "zone-boundary point k = (0, 0.5, 1)", "distance_to_the_next_valence_band_eV": 0.03}, "ground_state": {"method": "r²SCAN", "program": "dft", "energy_above_hull_meV_per_atom": 8, "magnetic_order": "none"}, "notes_on_the_results": {"notes": ["The remaining notes are on the crystal's structure and ground state.", "The crystal lies 8 meV per atom above another structure of this formula, one from Alexandria in space group P2_1/c."]}, "run_times": {"this_property": ["r²SCAN single point with band energies, 3 runs (10 atoms, 4×4×4 k-mesh): from 6 s (bands at 1 k-point) to 12 s (bands at 81 k-points) on 4 vCPUs (AMD EPYC), summing to 28 s.", "r²SCAN single point with band energies, 4 runs (10 atoms, 4×4×4 k-mesh): from 8 s (bands at 320 k-points) to 12 s (bands at 270 k-points) on 16 vCPUs (AMD EPYC), summing to 43 s.", "BoltzTraP2, band interpolation and Boltzmann transport (10 atoms, 7 bands, 658 irreducible k-points): 56 s on 4 vCPUs (AMD EPYC).", "Together these used 17 vCPU-minutes."]}}